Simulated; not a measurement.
{"formula": "TiNiGe2", "space_group": "P4/nmm", "property": "optical response and colour of a metal", "method": {"name": "r²SCAN", "program": "dft", "known_error": "In our tests on 21 metals, its reflectance near 633 nm missed the measured one by 4 percentage points in the median, but by 19 to 28 in copper, TiN and AuAl₂, and in an earlier test by 38 in VN."}, "notes": ["The spectrum is that of independent particles, without local fields or spin–orbit coupling. The free electrons' damping isn't calculated, but taken as 0.1 eV. The transitions between bands are smeared by 0.1 eV, and their lifetimes, which would smooth peaks and dips, are left out.", "A reflectance is a flat surface's at normal incidence, and the colour is that of its mirror reflection in daylight. They and ε are means over polarisations. The film is free-standing and has that mean ε, and the sunlight is AM1.5G. The sphere is far smaller than the wavelength, and a value for a range is a mean over photon energy. The dip is the lowest clear local minimum from 390 to 750 nm, and its place is only rough.", "These are the figures of the magnetic order that is given, and can change much with that order. The plasma energy and colour can be far off if the moments are false.", "The lowest plasmon is taken as the first energy at which ε₁ rises through zero with an ε₂ under 2, or under 5 if that zero is sharp. The strongest peak of energy loss can lie far higher. Over 8 eV ε₁ often grazes zero, so the plasmon can be many eV wide, and another zero could have counted. Its energy hasn't been tested against measurement."], "caution": "The crystal's structure or ground state is in some doubt; see the notes after the results.", "structure": {"origin_choice": 2, "cell": {"a": 3.68, "c": 8.563}, "sites": [["Ti", "2c", 0.25, 0.25, 0.2599], ["Ni", "2a", 0.75, 0.25, 0], ["Ge", "2b", 0.75, 0.25, 0.5], ["Ge", "2c", 0.25, 0.25, 0.8248]], "relaxed_in": "r²SCAN", "starting_structure": "a calculated one from the Alexandria database"}, "values": {"unscreened_plasma_energy_of_free_electrons_eV": 3.84, "least_unscreened_plasma_energy_over_polarisations_eV": 3.29, "polarisation_of_plasmon_and_onset": "across c", "lowest_plasmon_eV": 18.25, "interband_onset_eV": null, "reflectance_percent": {"450 nm": 53, "550 nm": 57, "633 nm": 53, "650 nm": 53}, "permittivity_at_633_nm": {"ε1": 4.8, "ε2": 23}, "dip_in_reflectance": {"wavelength_nm": 640, "reflectance_percent": 53}, "interband_ε2": {"0.5 eV": 68, "0.75 eV": 42, "1 eV": 38, "1.25 eV": 33, "1.5 eV": 29, "2 eV": 23, "3 eV": 17, "5 eV": 11}, "colour_CIELAB": {"L*": 80, "a*": -4, "b*": 3, "C*": 5}, "sunlight_absorbed_by_an_opaque_piece_percent": 41, "daylight_through_a_10_nm_film_percent": 17, "width_of_hyperbolic_range_eV": 0.0, "absorption_of_a_small_sphere_in_water_um2_per_um3": {"400 to 700 nm": 12, "700 to 1350 nm": 4.6}, "mean_interband_ε2_from_800_to_2500_nm": 39}, "ground_state": {"method": "r²SCAN", "program": "dft", "energy_above_hull_meV_per_atom": 122, "magnetic_order": "ferromagnetic", "kind_of_order_is_decided_in_this_method": false}, "notes_on_the_results": {"notes": ["The free electrons' plasma energy is 3.84 eV (4.1 across c and 3.3 along c). The plasmon is given for light polarised across c, where the crystal conducts best. That polarisation's ε₁ first rises through zero at 1.80 eV, but with an ε₂ of 22 that is too damped to count as a plasmon. The lowest zero that is sharp, or has little loss, is the plasmon at 18.25 eV.", "For light polarised across c, the ε₂ of the transitions between bands is already over 1 at 0.3 eV, the lowest energy that is looked at, so no onset is given. A clear window, in which it stays under 1 just above the plasmon, is looked for only where the plasmon lies under 5 eV.", "The absorption of a small sphere of it in water has no strong, clear peak between 0.5 and 5 eV, but rises to 50 μm² per μm³ by 5 eV. The sphere's plasmon needs ε₁ near −3.5 and a small ε₂.", "From 0.67 eV to 1.80 eV, ε₁ is negative for one polarisation and positive for another, and that is the widest of several such stretches. But to count as hyperbolic it has to be larger in size than ε₂ in both, and no such range is 0.05 eV wide. Within that stretch it comes nearest at 0.84 eV, where ε is −12 + 46i across c and 10 + 42i along c.", "The remaining notes are on the crystal's structure and ground state.", "The magnetic order is undecided, since the lowest states are too close to rank with confidence. DFT often gives a metal weak moments that the real one lacks, so this one's may not be real."]}, "run_times": {"this_property": ["r²SCAN single point with independent-particle optics (8 atoms, 784 k-points, 196-point k-mesh for the optics, 117 bands, k·p interpolation between the k-points, spin-polarised): 2.2 min on 4 vCPUs (AMD EPYC)."]}}